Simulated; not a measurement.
{"formula": "Zr2PbC", "space_group": "P6_3/mmc", "property": "plasma frequency and Fermi velocity", "method": {"name": "r²SCAN", "program": "The DFT code and BoltzTraP2 26.3.1", "known_error": "In our tests on 28 metals, its plasma frequencies missed the measured ones by 13% in the median and were mostly too high, most of all in the magnets Fe and FeSn, at 1.7 and 2.6 times the measured."}, "notes": ["BoltzTraP2 interpolated the bands from 12870 irreducible k-points. The sums over the Fermi surface are at 300 K, without spin–orbit coupling. The plasma frequency is Drude's, unscreened. All electrons are taken to have one mean free path λ, which isn't calculated. Correlations that make electrons heavier are left out."], "caution": "Some of these results are doubtful; see the notes after them.", "structure": {"cell": {"a": 3.407, "c": 14.862}, "sites": [["Zr", "4f", "1/3", "2/3", 0.5821], ["Pb", "2c", "1/3", "2/3", 0.25], ["C", "2a", 0, 0, 0]], "relaxed_in": "r²SCAN", "starting_structure": "a calculated one from the Materials Project"}, "values": {"plasma_frequency_eV": 4.89, "rms_fermi_velocity_1e5_m_per_s": 6.53, "resistivity_times_mean_free_path_1e-16_ohm_m2": 14.1, "lowest_plasma_frequency_eV": 2.74, "highest_plasma_frequency_eV": 5.66, "resistivity_times_mean_free_path_along_best_axis_1e-16_ohm_m2": 10.7, "resistivity_times_mean_free_path_along_worst_axis_1e-16_ohm_m2": 40.1}, "ground_state": {"method": "r²SCAN", "program": "dft", "energy_above_hull_meV_per_atom": 0, "magnetic_order": "none"}, "notes_on_the_results": {"notes": ["The plasma frequency is 5.66 eV in the ab plane and 2.74 along c, with a root mean square of 4.89. On their own k-mesh, these sums have 0.40 states per eV and atom at the Fermi level.", "The resistivity times λ is 10.7 × 10⁻¹⁶ Ω m² in the ab plane and 40.1 along c, with a harmonic mean of 14.1.", "These figures aren't quite converged: between the two densest k-meshes that were used, the lowest, the middle and the highest plasma frequency differ by 0.29, 0.00 and 0.00 eV, and their root mean square by 1%."]}, "run_times": {"this_property": ["r²SCAN single point with band energies, 2 runs (8 atoms, 432 k-points): 15 s (bands at 72 k-points) and 20 s (bands at 120 k-points) on 4 vCPUs (AMD EPYC).", "r²SCAN single point with band energies, 18 runs (8 atoms, 432 k-points): from 8 s (bands at 320 k-points) to 36 s (bands at 1,827 k-points) on 16 vCPUs (AMD EPYC), summing to 5.7 min.", "BoltzTraP2, band interpolation and Boltzmann transport, 5 runs (8 atoms): from 9 s (7 bands, 120 irreducible k-points) to 34 s (8 bands, 1,827 irreducible k-points) on 4 vCPUs (AMD EPYC), summing to 77 s.", "BoltzTraP2, band interpolation and Boltzmann transport, 2 runs (8 atoms, 8 bands): 3.8 min (5,070 irreducible k-points) and 18 min (12,870 irreducible k-points) on 32 vCPUs.", "Together these used 14 vCPU-hours."]}}